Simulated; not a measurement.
{"material": "monolayer SnS₂ on ZrTe₂", "family": "contacts to monolayer semiconductors", "design": {"channel": "SnS2", "contact": "ZrTe2", "face": null}, "system": "monolayer SnS₂ on ZrTe₂", "channel": "SnS₂", "contact": "ZrTe₂", "contact_structure": "1T", "contact_face": "(0001)", "method": "One unstrained sheet on a slab of the contact, relaxed in r²SCAN+rVV10 by our DFT code, with 0.1 eV of Gaussian smearing, from a structure that the learned potential PET-MAD had chosen and relaxed. The free sheet's HSE06 band edges, with spin–orbit shifts from r²SCAN in VASP, are placed by the electrostatic potential at the sheet's innermost atoms. The values are the cells' weighted mean.", "check_against_measurements": {"summary": "Against published spectra of 18 monolayers on clean conductors (such as those of Bruix et al.), hole barriers were 0.20 eV off (root mean square, and 0.64 at worst), and the change from one channel to another 0.13 eV off, while three monolayer transistors' electron barriers (Xing et al. and Liu et al.) were 0.16 to 0.63 eV under the calculated ones. The change from one contact to another is much less sure: in those spectra it was 0.23 eV off, no better than predicting no change (0.20), and in devices, mostly of thicker flakes that were calculated as one sheet, it was 0.34 eV off against 0.42, a gain that rests on one laboratory's series, with only 5 of 14 large calculated changes measured at half their size or more. One more measured contact gave no result, as its relaxation didn't settle. A later comparison, with one spectrum each of MoSSe, WSSe, PtTe₂, phosphorene, arsenene and PbI₂ (such as that of Sakano et al.), was worse: their hole barriers were 0.38 eV off (0.73 for phosphorene), and a change of channel 0.41 eV, against 0.73 for predicting none. Beyond those, only the dichalcogenides of Mo and W, PtSe₂, InSe and GaSe were compared. The other properties, the metallic compounds and most of the other contacts weren't.", "properties": {"electron barrier": {"bar": "missed, with an error of 0.23 eV in a change of contact in spectra, against 0.20 for predicting no change, though it met the bar in devices and, over all the spectra, for a change of channel", "least_change_taken_as_resolved": "0.45 eV"}, "hole barrier": {"bar": "missed, with an error of 0.23 eV in a change of contact in spectra, against 0.20 for predicting no change, though it met the bar in devices and, over all the spectra, for a change of channel", "least_change_taken_as_resolved": "0.45 eV"}}, "failed": {"a barrier's change between two contacts, against spectra": "an error in a change of 0.23 eV, against a bar of 0.40 and 0.20 for predicting no change, though it beat that against devices"}}, "limits": "This is an ideal, clean and static contact to an undoped sheet, unlike a metal that is evaporated straight onto one. The free sheet's edges are moved rigidly, which leaves out the contact's screening of the gap and the mixing of their states. Barriers read from transistors can be far lower. Only pure Fe, Co and Ni have spin, and no charge density wave is looked for, though a contact's free top layer can relax into one. The sheet can shift one thin slab's work function by up to about 0.3 eV.", "definitions": "The electron barrier is the sheet's conduction edge less the Fermi level, and the hole barrier the Fermi level less its valence edge. The spacing is between the two facing planes of atoms. The work of separation parts the two without letting either relax.", "free_sheet": {"structure": "1T", "lattice_A": [3.655, 3.655], "ionisation_energy_eV": 7.399, "electron_affinity_eV": 4.935}, "values": {"electron_barrier_eV": 0.282, "hole_barrier_eV": 2.181, "work_function_of_slab_underside_eV": 5.032, "vacuum_level_change_on_adding_sheet_eV": 0.19, "rigid_work_of_separation_J_per_m2": 0.22, "spacing_between_outer_planes_A": 3.518}, "cells": [{"contact_thickness": "2 layers", "contact_strains": [-0.002, -0.002], "area_A2": 219.84, "weight": 1, "values": {"electron_barrier_eV": 0.282, "hole_barrier_eV": 2.181, "work_function_of_slab_underside_eV": 5.032, "vacuum_level_change_on_adding_sheet_eV": 0.19, "rigid_work_of_separation_J_per_m2": 0.22, "spacing_between_outer_planes_A": 3.518}, "largest_force_eV_per_A": 0.011, "structure_from_learned_potential": {"cell_A": [[-1.828, -15.827, 0.0], [12.793, -9.496, 0.0], [0.0, 0.0, 30.942]], "symbols": ["Sn", "S", "S", "Sn", "S", "S", "Sn", "S", "S", "Sn", "S", "S", "Sn", "S", "S", "Sn", "S", "S", "Sn", "S", "S", "Sn", "S", "S", "Sn", "S", "S", "Sn", "S", "S", "Sn", "S", "S", "Sn", "S", "S", "Sn", "S", "S", "Sn", "S", "S", "Sn", "S", "S", "Sn", "S", "S", "Sn", "S", "S", "Sn", "S", "S", "Sn", "S", "S", "Te", "Te", "Te", "Te", "Te", "Te", "Te", "Te", "Te", "Te", "Te", "Te", "Te", "Te", "Te", "Te", "Zr", "Zr", "Zr", "Zr", "Zr", "Zr", "Zr", "Zr", "Zr", "Zr", "Zr", "Zr", "Zr", "Zr", "Zr", "Zr", "Te", "Te", "Te", "Te", "Te", "Te", "Te", "Te", "Te", "Te", "Te", "Te", "Te", "Te", "Te", "Te", "Te", "Te", "Te", "Te", "Te", "Te", "Te", "Te", "Te", "Te", "Te", "Te", "Te", "Te", "Te", "Te", "Zr", "Zr", "Zr", "Zr", "Zr", "Zr", "Zr", "Zr", "Zr", "Zr", "Zr", "Zr", "Zr", "Zr", "Zr", "Zr", "Te", "Te", "Te", "Te", "Te", "Te", "Te", "Te", "Te", "Te", "Te", "Te", "Te", "Te", "Te", "Te"], "positions_A": [[4.559, -32.209, 22.468], [4.552, -30.097, 23.937], [6.386, -31.153, 21.018], [2.738, -29.037, 22.456], [2.736, -26.932, 23.918], [4.588, -27.984, 21.0], [0.908, -25.878, 22.453], [0.904, -23.773, 23.939], [2.726, -24.814, 20.993], [10.05, -35.37, 22.478], [10.047, -33.262, 23.942], [11.871, -34.31, 20.988], [8.223, -32.209, 22.476], [8.228, -30.098, 23.938], [10.045, -31.16, 20.987], [6.395, -29.041, 22.497], [6.396, -26.919, 23.934], [8.219, -28.003, 20.992], [4.565, -25.871, 22.457], [4.573, -23.774, 23.933], [6.393, -24.821, 20.972], [2.739, -22.713, 22.496], [2.744, -20.59, 23.937], [4.557, -21.676, 20.996], [0.912, -19.539, 22.472], [0.913, -17.432, 23.923], [2.75, -18.496, 20.982], [11.873, -32.208, 22.478], [11.867, -30.091, 23.93], [13.707, -31.146, 21.02], [10.052, -29.043, 22.453], [10.048, -26.931, 23.917], [11.882, -27.986, 20.977], [8.217, -25.879, 22.455], [8.206, -23.769, 23.933], [10.034, -24.805, 20.998], [6.398, -22.712, 22.454], [6.391, -20.6, 23.917], [8.235, -21.647, 20.993], [4.569, -19.548, 22.455], [4.561, -17.432, 23.922], [6.39, -18.487, 20.976], [2.738, -16.38, 22.452], [2.735, -14.273, 23.922], [4.564, -15.31, 20.982], [0.916, -13.219, 22.466], [0.917, -11.102, 23.929], [2.737, -12.163, 20.975], [11.873, -25.878, 22.455], [11.881, -23.776, 23.936], [13.693, -24.83, 20.98], [10.046, -22.71, 22.497], [10.044, -20.592, 23.939], [11.878, -21.663, 21.018], [8.221, -19.541, 22.454], [8.218, -17.443, 23.929], [10.059, -18.49, 20.988], [8.231, -18.988, 17.485], [5.039, -16.622, 17.489], [1.838, -14.226, 17.491], [-1.371, -11.855, 17.459], [8.696, -15.025, 17.46], [5.474, -12.663, 17.479], [2.292, -10.277, 17.486], [-0.908, -7.906, 17.489], [9.139, -11.07, 17.493], [5.949, -8.693, 17.492], [2.745, -6.331, 17.458], [-0.455, -3.949, 17.485], [9.602, -7.12, 17.492], [6.403, -4.724, 17.48], [3.191, -2.367, 17.488], [0.02, 0.0, 17.479], [9.608, -17.156, 15.714], [6.403, -14.778, 15.72], [3.204, -12.399, 15.709], [0.014, -10.022, 15.713], [10.063, -13.187, 15.712], [6.862, -10.82, 15.728], [3.67, -8.45, 15.714], [0.46, -6.07, 15.713], [10.52, -9.237, 15.727], [7.32, -6.861, 15.727], [4.122, -4.484, 15.72], [0.922, -2.119, 15.709], [9.141, -21.109, 15.713], [5.954, -18.732, 15.708], [2.751, -16.358, 15.733], [-0.444, -13.986, 15.72], [7.317, -16.873, 13.936], [4.115, -14.507, 13.941], [0.918, -12.127, 13.935], [10.514, -19.248, 13.934], [7.769, -12.913, 13.942], [4.581, -10.543, 13.936], [1.378, -8.169, 13.933], [10.971, -15.292, 13.934], [8.23, -8.961, 13.947], [5.038, -6.585, 13.942], [1.836, -4.213, 13.935], [11.426, -11.33, 13.936], [6.857, -20.836, 13.936], [3.657, -18.451, 13.941], [0.47, -16.082, 13.941], [10.057, -23.211, 13.943], [8.224, -18.993, 10.546], [5.026, -16.619, 10.546], [1.828, -14.245, 10.546], [-1.371, -11.871, 10.546], [8.681, -15.036, 10.546], [5.483, -12.662, 10.546], [2.284, -10.288, 10.546], [-0.914, -7.914, 10.546], [9.138, -11.079, 10.546], [5.94, -8.705, 10.546], [2.741, -6.331, 10.546], [-0.457, -3.957, 10.546], [9.595, -7.122, 10.546], [6.397, -4.748, 10.546], [3.198, -2.374, 10.546], [0.0, 0.0, 10.546], [9.595, -17.146, 8.775], [6.397, -14.772, 8.775], [3.198, -12.398, 8.775], [0.0, -10.024, 8.775], [10.052, -13.19, 8.775], [6.854, -10.816, 8.775], [3.655, -8.441, 8.775], [0.457, -6.067, 8.775], [10.509, -9.233, 8.775], [7.31, -6.859, 8.775], [4.112, -4.484, 8.775], [0.914, -2.11, 8.775], [9.138, -21.103, 8.775], [5.94, -18.729, 8.775], [2.741, -16.355, 8.775], [-0.457, -13.981, 8.775], [7.31, -16.883, 7.0], [4.112, -14.508, 7.0], [0.914, -12.134, 7.0], [10.509, -19.257, 7.0], [7.767, -12.926, 7.0], [4.569, -10.552, 7.0], [1.371, -8.178, 7.0], [10.966, -15.3, 7.0], [8.224, -8.969, 7.0], [5.026, -6.595, 7.0], [1.828, -4.221, 7.0], [11.422, -11.343, 7.0], [6.854, -20.84, 7.0], [3.655, -18.465, 7.0], [0.457, -16.091, 7.0], [10.052, -23.214, 7.0]]}, "structure_after_dft": {"cell_A": [[-1.828, -15.827, 0.0], [12.793, -9.496, 0.0], [0.0, 0.0, 30.942]], "symbols": ["Sn", "S", "S", "Sn", "S", "S", "Sn", "S", "S", "Sn", "S", "S", "Sn", "S", "S", "Sn", "S", "S", "Sn", "S", "S", "Sn", "S", "S", "Sn", "S", "S", "Sn", "S", "S", "Sn", "S", "S", "Sn", "S", "S", "Sn", "S", "S", "Sn", "S", "S", "Sn", "S", "S", "Sn", "S", "S", "Sn", "S", "S", "Sn", "S", "S", "Sn", "S", "S", "Te", "Te", "Te", "Te", "Te", "Te", "Te", "Te", "Te", "Te", "Te", "Te", "Te", "Te", "Te", "Te", "Zr", "Zr", "Zr", "Zr", "Zr", "Zr", "Zr", "Zr", "Zr", "Zr", "Zr", "Zr", "Zr", "Zr", "Zr", "Zr", "Te", "Te", "Te", "Te", "Te", "Te", "Te", "Te", "Te", "Te", "Te", "Te", "Te", "Te", "Te", "Te", "Te", "Te", "Te", "Te", "Te", "Te", "Te", "Te", "Te", "Te", "Te", "Te", "Te", "Te", "Te", "Te", "Zr", "Zr", "Zr", "Zr", "Zr", "Zr", "Zr", "Zr", "Zr", "Zr", "Zr", "Zr", "Zr", "Zr", "Zr", "Zr", "Te", "Te", "Te", "Te", "Te", "Te", "Te", "Te", "Te", "Te", "Te", "Te", "Te", "Te", "Te", "Te"], "positions_A": [[4.558, -32.209, 22.422], [4.558, -30.094, 23.888], [6.379, -31.157, 20.965], [2.738, -29.038, 22.413], [2.738, -26.93, 23.871], [4.585, -27.984, 20.951], [0.907, -25.878, 22.401], [0.903, -23.77, 23.882], [2.724, -24.818, 20.941], [10.051, -35.371, 22.414], [10.048, -33.263, 23.881], [11.873, -34.31, 20.934], [8.221, -32.211, 22.414], [8.227, -30.102, 23.882], [10.043, -31.157, 20.934], [6.396, -29.042, 22.434], [6.398, -26.922, 23.88], [8.224, -28.0, 20.941], [4.566, -25.873, 22.404], [4.57, -23.776, 23.88], [6.393, -24.821, 20.925], [2.736, -22.714, 22.434], [2.744, -20.597, 23.89], [4.557, -21.674, 20.95], [0.912, -19.539, 22.426], [0.914, -17.434, 23.882], [2.751, -18.495, 20.944], [11.872, -32.206, 22.415], [11.866, -30.094, 23.88], [13.706, -31.138, 20.968], [10.05, -29.044, 22.402], [10.046, -26.932, 23.871], [11.883, -27.983, 20.937], [8.217, -25.877, 22.404], [8.209, -23.766, 23.88], [10.035, -24.806, 20.95], [6.395, -22.713, 22.404], [6.394, -20.602, 23.871], [8.23, -21.646, 20.942], [4.568, -19.548, 22.413], [4.563, -17.432, 23.881], [6.386, -18.486, 20.936], [2.737, -16.38, 22.409], [2.735, -14.273, 23.88], [4.561, -15.31, 20.943], [0.914, -13.22, 22.419], [0.917, -11.1, 23.877], [2.738, -12.167, 20.934], [11.872, -25.878, 22.413], [11.877, -23.774, 23.887], [13.693, -24.833, 20.942], [10.046, -22.709, 22.434], [10.049, -20.592, 23.882], [11.885, -21.666, 20.964], [8.22, -19.542, 22.401], [8.222, -17.444, 23.878], [10.055, -18.492, 20.934], [8.225, -18.994, 17.431], [5.037, -16.628, 17.434], [1.836, -14.231, 17.434], [-1.378, -11.862, 17.407], [8.695, -15.026, 17.408], [5.473, -12.665, 17.419], [2.292, -10.286, 17.432], [-0.91, -7.912, 17.441], [9.137, -11.072, 17.431], [5.95, -8.702, 17.432], [2.746, -6.341, 17.407], [-0.456, -3.952, 17.432], [9.596, -7.127, 17.43], [6.402, -4.732, 17.42], [3.189, -2.372, 17.435], [0.015, -0.006, 17.419], [9.602, -17.148, 15.657], [6.398, -14.772, 15.657], [3.198, -12.394, 15.642], [0.006, -10.017, 15.656], [10.058, -13.18, 15.647], [6.856, -10.814, 15.657], [3.664, -8.445, 15.648], [0.455, -6.066, 15.657], [10.514, -9.231, 15.656], [7.313, -6.855, 15.657], [4.115, -4.479, 15.657], [0.918, -2.113, 15.643], [9.134, -21.102, 15.648], [5.947, -18.725, 15.642], [2.745, -16.353, 15.671], [-0.451, -13.979, 15.657], [7.318, -16.878, 13.879], [4.113, -14.514, 13.883], [0.914, -12.13, 13.878], [10.512, -19.253, 13.881], [7.768, -12.922, 13.882], [4.576, -10.55, 13.875], [1.373, -8.176, 13.881], [10.97, -15.299, 13.881], [8.227, -8.967, 13.884], [5.032, -6.59, 13.882], [1.831, -4.223, 13.879], [11.426, -11.337, 13.874], [6.854, -20.84, 13.875], [3.653, -18.457, 13.884], [0.468, -16.087, 13.884], [10.056, -23.214, 13.882], [8.224, -18.993, 10.667], [5.026, -16.619, 10.667], [1.828, -14.245, 10.667], [-1.371, -11.871, 10.667], [8.681, -15.036, 10.667], [5.483, -12.662, 10.667], [2.284, -10.288, 10.667], [-0.914, -7.914, 10.667], [9.138, -11.079, 10.667], [5.94, -8.705, 10.667], [2.741, -6.331, 10.667], [-0.457, -3.957, 10.667], [9.595, -7.122, 10.667], [6.397, -4.748, 10.667], [3.198, -2.374, 10.667], [0.0, 0.0, 10.667], [9.595, -17.146, 8.897], [6.397, -14.772, 8.897], [3.198, -12.398, 8.897], [0.0, -10.024, 8.897], [10.052, -13.19, 8.897], [6.854, -10.816, 8.897], [3.655, -8.441, 8.897], [0.457, -6.067, 8.897], [10.509, -9.233, 8.897], [7.31, -6.859, 8.897], [4.112, -4.484, 8.897], [0.914, -2.11, 8.897], [9.138, -21.103, 8.897], [5.94, -18.729, 8.897], [2.741, -16.355, 8.897], [-0.457, -13.981, 8.897], [7.31, -16.883, 7.12], [4.112, -14.508, 7.12], [0.914, -12.134, 7.12], [10.509, -19.257, 7.12], [7.767, -12.926, 7.12], [4.569, -10.552, 7.12], [1.371, -8.178, 7.12], [10.966, -15.3, 7.12], [8.224, -8.969, 7.12], [5.026, -6.595, 7.12], [1.828, -4.221, 7.12], [11.422, -11.343, 7.12], [6.854, -20.84, 7.12], [3.655, -18.465, 7.12], [0.457, -16.091, 7.12], [10.052, -23.214, 7.12]]}}], "notes_on_the_results": {"notes": ["in the slab's own method the sheet's conduction edge lies at +0.05 eV from the Fermi level, so with 0.1 eV of smearing electrons enter that band and hold the Fermi level there; the electron barrier uses HSE06's edge with its spin–orbit shift, which lies at +0.23 eV from that one"]}, "run_times": ["starting structure from the learned potential PET-MAD (153 atoms): 42 s on 16 vCPUs (AMD EPYC).", "r²SCAN+rVV10 relaxation in our DFT code (153 atoms): 1,639 s on 60 vCPUs (Intel Xeon).", "r²SCAN+rVV10 single point in our DFT code (153 atoms): 405 s on 60 vCPUs (Intel Xeon).", "r²SCAN+rVV10 single points on the whole and its two parts in our DFT code (153 atoms): 278 s on 60 vCPUs (Intel Xeon)."]}